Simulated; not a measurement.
{"formula": "TlNpTaO6", "space_group": "Imma", "property": "refractive index and optical absorption", "method": {"name": "r²SCAN by independent particles, moved to HSE06's gap, without excitons, local fields, phonons or spin–orbit coupling", "program": "dft", "known_error": "We have no test on magnets, and in our tests on 54 other crystals with direct gaps over 1.2 eV, it missed the refractive index measured below the gap by 3% on average."}, "notes": ["In a magnet one shift for all transitions is crude, and those within an ion's own shell, which colour many such crystals, are missing. With Tl and Np, spin–orbit coupling could lower the edge by anything from almost nothing to about 1.2 eV, and no value from this spectrum is corrected for that. If p, d or f levels of Tl and Np form a band edge, spin–orbit coupling mixes them, which can brighten a weak or forbidden transition, though not one that parity forbids, and can shrink the spread between polarisations. r²SCAN misplaces the f levels of Np, so the transitions from or to them are unreliable.", "Spin–orbit coupling, which is left out, splits a partly filled f shell, and may change the gap and this spectrum markedly.", "The onsets share the error of HSE06's gap. We have no test on such magnets, and in our tests on four magnetic dioxides of actinides HSE06 missed the measured gap by 0.3 eV on average.", "The remaining notes are on the crystal's structure and ground state.", "A partly filled 5f shell has several states in r²SCAN, and a calculation can end in one that is up to 0.1 eV per atom above the lowest, with another gap and another ranking of the magnetic orders.", "The ground state's moments on neptunium are the spins alone, without the orbital moments that spin–orbit coupling brings. The real moments on neptunium, and their order, may be quite different, or they may vanish.", "r²SCAN puts the filled 5f levels of neptunium too high and the empty ones too low, so the real gap may be much wider than r²SCAN's, as it was by 1.5 to 2 eV in our tests of three dioxides.", "With spin–orbit coupling a gap in r²SCAN is usually too narrow, so it needn't be nearer the real one than the gap without.", "r²SCAN can choose the wrong magnetic order, or give one to a crystal that really has none."], "caution": "The crystal's structure or ground state is in some doubt; see the notes after the results.", "structure": {"cell": {"a": 7.424, "b": 7.789, "c": 10.687}, "sites": [["Tl", "4e", 0, 0.25, 0.5628], ["Np", "4a", 0, 0, 0], ["Ta", "4c", 0.25, 0.25, 0.25], ["O", "4e", 0, 0.25, 0.3087], ["O", "4e", 0, 0.25, 0.9304], ["O", "16j", 0.1967, 0.0696, 0.1239]], "relaxed_in": "r²SCAN", "starting_structure": "a calculated one from the Alexandria database"}, "values": {"refractive_index_at_long_wavelengths": 2.13, "electronic_permittivity": 4.53, "refractive_index_at_589_nm": 2.2, "refractive_index_at_589_nm_by_polarisation": {"along a": 2.2, "along b": 2.22, "along c": 2.2}, "birefringence_at_long_wavelengths": 0.013, "birefringence_at_589_nm": 0.021, "abbe_number": 20, "onset_of_direct_absorption_at_1_per_μm_eV": 3.98, "onset_above_band_gap_eV": 0.64, "onset_of_direct_absorption_at_10_per_μm_eV": 4.14, "direct_absorption_at_589_nm_per_μm": 0, "efficiency_of_an_ideal_solar_cell_0.5_μm_thick_by_direct_absorption_percent": 0.1}, "ground_state": {"method": "r²SCAN", "program": "dft", "energy_above_hull_meV_per_atom": 47, "magnetic_order": "antiferromagnetic"}, "notes_on_the_results": {"notes": ["Every transition is moved up by 1.54 eV, which makes the least direct gap 3.44 eV, as in HSE06. The band gap in HSE06 is 3.34 eV, and without phonons nothing is absorbed between the two.", "The transition across r²SCAN's least direct gap is forbidden or nearly so: its Kane energy 2|p|²/m is under 0.01 eV. The first transition at that point whose mean Kane energy is 1 eV or more lies 1.88 eV higher.", "Direct absorption that is under 1 per μm, but can still matter in a thick piece, begins at the least direct gap of 3.44 eV.", "Some polarisation reaches 1 per μm at 3.93 eV, and at 4.03 eV all of them do, a spread of 0.10 eV. By axis, it is first reached at 3.93 eV along a, 4.03 eV along b and 3.99 eV along c.", "Up to 10 eV, the mean ε₂, smoothed by 0.1 eV, has peaks of 4.2 at 5.5 eV and 6.6 at 7.3 eV.", "The remaining notes are on the crystal's structure and ground state.", "The ground state's band edges weren't searched for again with spin–orbit coupling, so its gap with that may be too wide."]}, "run_times": {"this_property": ["HSE06 single point with band energies, 2 runs (36 atoms, 18 k-points, bands at 6 k-points, spin-polarised): 10 to 16 min each on 32 vCPUs (Intel Xeon).", "PBEsol+U single point, 2 runs (36 atoms, 4 k-points, spin-polarised): 36 to 39 s each on 4 vCPUs (Intel Xeon).", "PBEsol+U search for the lowest filling of the orbitals (36 atoms, 4 k-points, spin-polarised, light settings): 2.1 min on 4 vCPUs (Intel Xeon).", "r²SCAN single point with independent-particle optics, 2 runs (36 atoms, 64 k-points, spin-polarised): 1.9 min (1 k-point for the optics, 123 empty bands) and 44 min (192 empty bands, k·p interpolation between the k-points) on 16 vCPUs (Intel Xeon).", "Together these used 26 vCPU-hours."]}}